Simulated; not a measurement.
{"formula": "NdSF", "space_group": "P4/nmm", "property": "phonon spectrum", "method": {"name": "harmonic phonons by finite displacements in r²SCAN", "program": "Our DFT code for the forces and phonopy 4.13 for the interpolation, with our own scripts for the force constants and sums", "known_error": "In our tests of r²SCAN on insulators without moments, the highest optical frequency at Γ, without any longitudinal shift, was typically 1.3% from the measured one (91 crystals) and the entropy at 298 K 1.2% (62), with nine in ten within about 6 and 4%, but one soft polar mode was 30% too low."}, "notes": ["The force constants are from frozen waves at 12 distinct wavevectors, on a superlattice that is at least 13 Å across.", "The LO–TO splitting is from Born charges and ε∞ found by perturbation theory in our DFT code with r²SCAN.", "The optical frequencies at Γ are without the shift of the longitudinal modes.", "The sums over the modes are given whether or not the crystal survives to each temperature, and leave out anharmonicity and thermal expansion.", "The sums also lack the part of the 4f electrons that are held in the core.", "An instability between the calculated wavevectors could be missed, as could a weak one to a uniform strain.", "The Debye temperature is that of a Debye spectrum with the same mean frequency, and can lie far from the usual one, which rests on the sound waves.", "The dispersion's lines are in the reciprocal axes of the conventional cell, and run from Γ up to the wave that doubles the primitive cell. A point with * is interpolated, which is least sure for the lowest branches, and can make a real mode imaginary. At ζ = 0 the longitudinal modes have their shift for that direction.", "Our tests of these vibrations against measurement had no crystal with a partly filled 4f shell in the core.", "The remaining notes are on the crystal's structure and ground state.", "Nd is calculated as trivalent, with its 4f electrons held in the core, so their moment and levels are left out. Its PAW file is pslibrary's, regenerated with an added f projector that was set by agreement with VASP.", "The gap in r²SCAN is typically 20 to 30% too narrow, by our tests."], "structure": {"origin_choice": 2, "cell": {"a": 3.946, "c": 6.935}, "sites": [["Nd", "2c", 0.25, 0.25, 0.2281], ["S", "2c", 0.25, 0.25, 0.6487], ["F", "2a", 0.75, 0.25, 0]], "relaxed_in": "r²SCAN", "starting_structure": "a measured one from the Crystallography Open Database"}, "values": {"has_imaginary_modes": false, "highest_frequency_cm-1": 413, "optical_frequencies_at_gamma_cm-1": [93, 93, 167, 200, 205, 205, 213, 213, 242, 242, 268, 269, 302, 302, 353], "highest_longitudinal_frequency_at_gamma_cm-1": 409, "frequencies_at_zone_boundary_cm-1": {"Z": [61, 61, 72, 72, 108, 121, 203, 203, 209, 209, 247, 247, 266, 269, 300, 302, 302, 413], "R": [92, 92, 100, 100, 175, 175, 194, 194, 220, 220, 248, 248, 269, 269, 311, 311, 324, 324], "A": [95, 95, 123, 123, 153, 153, 191, 191, 219, 219, 224, 224, 250, 250, 299, 299, 342, 342], "X": [98, 98, 111, 111, 163, 163, 211, 211, 224, 224, 245, 245, 267, 267, 300, 300, 329, 329], "M": [98, 98, 118, 118, 155, 155, 191, 191, 202, 202, 240, 240, 271, 271, 292, 292, 338, 338]}, "dispersion_cm-1": {"(ζ, 0, 0)": {"ζ = 0": [0, 0, 0, 93, 93, 167, 200, 205, 213, 213, 243, 243, 268, 269, 302, 302, 338, 353], "ζ = 1/8*": [32, 35, 57, 95, 108, 162, 200, 206, 214, 219, 241, 243, 266, 272, 300, 302, 337, 351], "ζ = 1/4": [62, 65, 99, 107, 137, 149, 202, 210, 214, 233, 238, 242, 259, 283, 293, 302, 333, 346], "ζ = 3/8*": [86, 88, 101, 132, 145, 158, 208, 213, 216, 232, 241, 251, 251, 282, 294, 301, 328, 338], "ζ = 1/2": [98, 98, 111, 111, 163, 163, 211, 211, 224, 224, 245, 245, 267, 267, 300, 300, 329, 329]}, "(ζ, ζ, 0)": {"ζ = 0": [0, 0, 0, 93, 93, 167, 200, 205, 213, 213, 243, 243, 268, 269, 302, 302, 338, 353], "ζ = 1/8*": [44, 45, 81, 106, 111, 157, 200, 203, 212, 223, 236, 248, 272, 273, 291, 308, 334, 348], "ζ = 1/4": [77, 82, 128, 129, 134, 144, 198, 206, 208, 224, 225, 252, 265, 282, 287, 321, 322, 333], "ζ = 3/8*": [93, 108, 108, 130, 148, 156, 194, 203, 208, 213, 227, 230, 269, 281, 289, 309, 330, 334], "ζ = 1/2": [98, 98, 118, 118, 155, 155, 191, 191, 202, 202, 240, 240, 271, 271, 292, 292, 338, 338]}, "(0, 0, ζ)": {"ζ = 0": [0, 0, 0, 93, 93, 167, 205, 205, 213, 213, 243, 243, 268, 269, 298, 302, 302, 409], "ζ = 1/8*": [18, 18, 31, 92, 92, 163, 205, 205, 213, 213, 243, 243, 268, 269, 299, 302, 302, 410], "ζ = 1/4*": [35, 35, 60, 87, 87, 153, 204, 204, 211, 211, 245, 245, 267, 269, 299, 302, 302, 411], "ζ = 3/8*": [51, 51, 79, 79, 88, 137, 204, 204, 209, 209, 246, 246, 266, 269, 299, 302, 302, 413], "ζ = 1/2": [61, 61, 72, 72, 108, 121, 203, 203, 209, 209, 247, 247, 266, 269, 300, 302, 302, 413]}}, "density_of_states": {"bin_width_cm-1": 25, "percent_of_modes": [0, 1, 2, 10, 9, 4, 7, 5, 18, 10, 10, 6, 8, 9, 1, 0, 0]}, "mean_frequency_cm-1": 211, "mean_frequency_by_element_cm-1": {"Nd": 127, "S": 243, "F": 265}, "debye_temperature_of_the_mean_frequency_K": 406, "widest_gap_cm-1": 6, "branch_groups": [{"branches": 6, "range_cm-1": [0, 176], "kinetic_energy_percent": {"Nd": 90}}, {"branches": 12, "range_cm-1": [182, 413], "kinetic_energy_percent": {"F": 48, "S": 47}}], "zero_point_energy_meV_per_atom": 39.3, "vibrational_free_energy_meV_per_atom": {"50 K": 39, "100 K": 37, "200 K": 22, "298 K": -2, "600 K": -118, "1000 K": -331}, "vibrational_entropy_J_per_K_mol_atoms": {"50 K": 1.9, "100 K": 7.7, "200 K": 19.3, "298 K": 28.0, "600 K": 44.5, "1000 K": 57.1}, "isochoric_heat_capacity_J_per_K_mol_atoms": {"50 K": 4.6, "100 K": 12.6, "200 K": 20.3, "298 K": 22.7, "600 K": 24.3, "1000 K": 24.7}, "isochoric_specific_heat_at_298_K_J_per_g_K": 0.348, "mean_on_site_force_constant_N_per_m": {"Nd": 157, "S": 117, "F": 82}, "rms_displacement_along_one_axis_at_298_K_Å": {"Nd": 0.07, "S": 0.077, "F": 0.09}, "rms_displacement_along_one_axis_at_0_K_Å": {"Nd": 0.033, "S": 0.049, "F": 0.06}, "rms_displacement_by_axis_at_298_K_Å": {"Nd": {"c": 0.075, "perpendicular to c": 0.068}, "S": {"c": 0.08, "perpendicular to c": 0.076}, "F": {"c": 0.086, "perpendicular to c": 0.092}}}, "ground_state": {"method": "r²SCAN", "program": "our DFT code", "energy_above_hull_meV_per_atom": 0, "magnetic_order_without_4f_moments": "none"}, "notes_on_the_results": {"notes": ["The zone's boundary is listed only where a wave doubles the cell. The softest mode there has 84% of its kinetic energy on Nd and 10% on F, and moves the atoms mostly perpendicular to c."]}, "run_times": {"this_property": ["Our DFT code, r²SCAN single point, 7 runs (6 atoms, 256 k-points): 9 to 27 s each on 4 vCPUs, summing to 2.4 min.", "Our DFT code, r²SCAN single point, 31 runs: from 11 s (12 atoms, 128 k-points) to 33 s (24 atoms, 64 k-points) on 16 vCPUs (AMD EPYC), summing to 11 min.", "Our DFT code, r²SCAN DFPT permittivity and Born charges with their ground state (6 atoms, 128 k-points, 128-point k-mesh for the field's response in a reduced basis, 1,008-point k-mesh for the sum of the electric susceptibility): 97 s on 4 vCPUs (AMD EPYC).", "phonopy, phonon spectrum and thermal properties from given force constants (6 atoms): 2 s on 4 vCPUs (AMD EPYC).", "phonopy, phonon density of states from given force constants (6 atoms): 2 s on 4 vCPUs (AMD EPYC).", "phonopy, phonon dispersion from given force constants (6 atoms): 2 s on 4 vCPUs (AMD EPYC).", "Together these used 3.1 vCPU-hours."]}}